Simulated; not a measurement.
{"formula": "SrCuSF", "space_group": "P4/nmm", "property": "point defect", "of": {"defect": "F vacancy"}, "method": {"name": "r²SCAN supercell at one k-point, searched from several starting structures in PBEsol, corrected for its size, and set against HSE06's band edges", "program": "VASP 6.6.1, with our DFT code for the band edges and the permittivity, and pydefect 0.10.1 for the correction", "known_error": "Seven anion vacancies' levels were 0.6 eV from measured ones on average; formation energies were 0.5 eV off for Schottky and Frenkel pairs, nearly all in halides, and a like calculation of neutral oxygen vacancies was 0.8 eV off."}, "notes": ["Charges from +1 to −1 were calculated, in a supercell of 64 atoms whose images lie 11.1 Å apart. There, at one mean-value k-point, away from Γ, VASP relaxed six defect structures with PBEsol, and then, with r²SCAN, the best at each charge that the defect held. A relaxation stops, often at its first step in the second functional, once it is predicted to gain under 4 meV more in the first or 8 meV in the second, and that gain is counted. One that runs out of steps may have up to 50 meV left. The size correction (after Kumagai and Oba) uses a static permittivity of 10.9 to 13.3 by axis.", "F₂ is taken as no richer than at 1000 K and 1 bar, and all else is at 0 K.", "The remaining notes are on the crystal's structure and ground state.", "r²SCAN puts Cu's and Ag's filled d levels too high, so such a compound's gap is typically 0.6 to 1.1 eV too narrow, and can close."], "caution": "Some of these results are doubtful; see the notes after them.", "values": {"host_band_gap_eV": 2.87, "stable_charges": [1, 0], "transition_levels": [{"charges": "+1/0", "above_valence_band_eV": 2.03, "below_conduction_band_eV": 0.84}], "formation_energy_with_fermi_level_at_valence_band_top_eV": {"+1": 0.48, "0": 2.51, "-1": 5.87}, "formation_energy_with_fermi_level_in_mid_gap_eV": 1.92, "growth_for_these_energies": {"favours_the_defect": "most", "chemical_potentials_from_elements_at_0_K_eV": {"F": -4.3}, "in_equilibrium_with": ["elemental Cu", "solid SrS from the Materials Project"]}, "opposite_growth": {"chemical_potentials_from_elements_at_0_K_eV": {"F": -4.07}, "in_equilibrium_with": ["solid SrF₂ from the Materials Project", "solid CuS from the Materials Project"], "adds_to_formation_energy_eV": 0.23}, "unpaired_electrons": {"+1": 0, "0": 1}, "capture_of_a_carrier": {"charge_before": 0, "captures": "hole", "zero_phonon_line_eV": 2.03, "relaxation_energy_eV": 0.78, "mean_phonon_energy_meV": 24, "huang_rhys_factor": 32.2, "classical_barrier_to_nonradiative_capture_eV": 0.51, "emission_peak_if_radiative_eV": 1.25, "emission_width_at_300_K_eV": 0.49}}, "structure": {"origin_choice": 2, "cell": {"a": 3.935, "c": 8.664}, "sites": [["Sr", "2c", 0.25, 0.25, 0.3308], ["Cu", "2a", 0.75, 0.25, 0], ["S", "2c", 0.25, 0.25, 0.8396], ["F", "2b", 0.75, 0.25, 0.5]], "relaxed_in": "r²SCAN", "starting_structure": "a calculated one from the Materials Project"}, "ground_state": {"method": "r²SCAN", "program": "our DFT code", "energy_above_hull_meV_per_atom": 0, "magnetic_order": "none"}, "notes_on_the_results": {"notes": ["Aligned by the mean electrostatic potential, HSE06's valence-band top lies 0.71 eV below r²SCAN's, and its conduction-band bottom 0.10 eV above r²SCAN's, whose gap is 2.06 eV with the supercell's settings. Unless it is said below, a deep level stays put while those edges move, so its depth changes by that edge's shift.", "No negative state was found to be stable in the gap (though the crossing (0/−1) lies only 0.49 eV inside the conduction band).", "At a charge of +1, its 4 nearest Sr (at first 2.45 Å away) move about 0.15 Å outwards, and its 4 nearest F (at first 2.78 Å away) move about 0.2 Å inwards. At a charge of 0, with one unpaired electron and 67% of the atoms' spin on four Sr, its 4 nearest Sr (at first 2.45 Å away) move by under 0.05 Å on average, and its 4 nearest F (at first 2.78 Å away) move by under 0.05 Å on average.", "At a charge of 0 the defect can capture a hole from the valence-band top, which frees 2.03 eV. The atoms then move, by 3.3 amu^½ Å in mass-weighted distance, and give 0.78 eV to phonons, so the emission peaks at 1.25 eV. Of that relaxation, 0.24 eV is the correction for the cell's size, mostly for the ions' polarisation beyond it. The motion and its forces are only those within the cell. By the forces that set off that motion, the phonons' mean energy is 24 meV, and so the Huang–Rhys factor is 32. That makes the band 0.32 eV wide at half its height in the cold, and 0.49 eV at 300 K. The two states' parabolas cross 0.51 eV up, which is the classical barrier to capture without light. Any error in HSE06's gap passes into these energies. Stiff modes rule the phonons' mean energy, so the Huang–Rhys factor is a lower bound. In our tests in GaN, this method's emission peaks were 0.15 to 0.9 eV too low.", "At a charge of −1, where it isn't stable, the last carriers may be the band's own, which only so small a cell holds near the defect. HSE06 often makes so wide a gap too narrow, by a few tenths of an eV or, in the widest, by over 2 eV, so levels may lie further from one edge or both than is given, and one just inside the true gap may be missed. The edges' error also passes into the formation energies of charged states, and of those with a shallow or localised carrier."]}, "run_times": {"this_property": ["Our DFT code, r²SCAN single point (8 atoms, 64 k-points): 7 s on 4 vCPUs (AMD EPYC).", "Our DFT code, HSE06 single point (8 atoms, 64 k-points): 14 s on 16 vCPUs (AMD EPYC).", "Our DFT code, r²SCAN single point with band energies (8 atoms, 128 k-points, bands at 4 k-points): 9 s on 4 vCPUs (AMD EPYC).", "Our DFT code, r²SCAN DFPT Γ-point phonons, permittivity and Born charges with their ground state (8 atoms, 100 k-points, further k-points of its own for the field's response): 30 s on 16 vCPUs (AMD EPYC).", "pydefect, finite-size charge corrections, 7 runs: 2 to 3 s each on 4 vCPUs (Intel Xeon), summing to 15 s.", "Its runs, timed or not, include those on the perfect crystal, and any on an element, but not those behind its hull of competing phases."]}}